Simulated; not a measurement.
{"formula": "Ba2MgAg7", "space_group": "P-4m2", "property": "Bader charges", "method": {"name": "r²SCAN, with Bader's analysis of the density", "program": "our DFT code", "known_error": "In our tests on over 100 crystals, our DFT code's and VASP's mean charges of an element differed by 0.01 e in the median, and by about 0.3 e at most, in perchlorates, where our DFT code's match a calculation with all the electrons."}, "notes": ["Sites are numbered by element in the order of the structure's list, and are given only where an element's atoms differ by 0.05 e or more.", "A Bader charge is not an oxidation state: in a salt it's usually smaller, and in an alloy it also counts how the atoms share the space.", "Our own script averages the atoms' charges, and gives any maximum of the density on a bond between two like atoms of a non-metal or metalloid to those atoms.", "Electrons between the atoms, as in an electride, count as an atom's unless the density has a maximum there."], "values": {"mean_charges_e": {"Ba": 1.29, "Mg": 1.31, "Ag": -0.55}, "charges_of_unlike_sites_e": {"Ag1": -0.52, "Ag2": -0.27, "Ag3": -0.28, "Ag4": -0.41, "Ag5": -0.99}, "mean_basin_volumes_Å3": {"Ba": 28.3, "Mg": 10.1, "Ag": 26.5}}, "structure": {"cell": {"a": 4.641, "c": 11.711}, "sites": [["Ba", "2g", 0, 0.5, 0.2608], ["Mg", "1a", 0, 0, 0], ["Ag", "1b", 0.5, 0.5, 0], ["Ag", "1c", 0.5, 0.5, 0.5], ["Ag", "1d", 0, 0, 0.5], ["Ag", "2g", 0, 0.5, 0.6314], ["Ag", "2g", 0, 0.5, 0.8662]], "relaxed_in": "r²SCAN", "starting_structure": "a calculated one from the Alexandria database"}, "ground_state": {"method": "r²SCAN", "program": "our DFT code", "energy_above_hull_meV_per_atom": 61, "magnetic_order": "none"}, "run_times": {"this_property": ["Our DFT code, r²SCAN single point with Bader charges (10 atoms, 384 k-points): 80 s on 4 vCPUs (Intel Xeon)."]}}